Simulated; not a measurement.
{"formula": "Ta3Nb3Sb2", "space_group": "Pmm2", "property": "Bader charges", "method": {"name": "r²SCAN, with Bader's analysis of the density", "program": "our DFT code", "known_error": "In our tests on over 100 crystals, our DFT code's and VASP's mean charges of an element differed by 0.01 e in the median, and by about 0.3 e at most, in perchlorates, where our DFT code's match a calculation with all the electrons."}, "notes": ["A Bader charge is not an oxidation state: in a salt it's usually smaller, and in an alloy it also counts how the atoms share the space.", "Our own script averages the atoms' charges, and gives any maximum of the density on a bond between two like atoms of a non-metal or metalloid to those atoms.", "Electrons between the atoms, as in an electride, count as an atom's unless the density has a maximum there.", "The values leave out spin–orbit coupling."], "structure": {"cell": {"a": 5.26, "b": 5.288, "c": 5.276}, "sites": [["Ta", "1a", 0, 0, 0], ["Ta", "2h", 0.5, 0.2496, 0.2474], ["Nb", "1a", 0, 0, 0.4986], ["Nb", "2f", 0.2503, 0.5, 0.7502], ["Sb", "1b", 0, 0.5, 0.2497], ["Sb", "1c", 0.5, 0, 0.7478]], "relaxed_in": "r²SCAN", "starting_structure": "a calculated one from the Open Quantum Materials Database"}, "values": {"mean_charges_e": {"Ta": 0.3, "Nb": 0.43, "Sb": -1.1}, "mean_basin_volumes_Å3": {"Ta": 17.4, "Nb": 16.4, "Sb": 22.7}}, "ground_state": {"method": "r²SCAN", "program": "our DFT code", "energy_above_hull_meV_per_atom": 1, "magnetic_order": "none"}, "run_times": {"this_property": ["Our DFT code, r²SCAN single point with Bader charges (8 atoms, 588 k-points): 50 s on 4 vCPUs (AMD EPYC)."]}}